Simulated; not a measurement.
{"formula": "SrCa2Cu2Si2", "space_group": "R-3m", "property": "optical response and colour of a metal", "method": {"name": "r²SCAN", "program": "dft", "known_error": "In our tests on 21 metals, its reflectance near 633 nm missed the measured one by 4 percentage points in the median, but by 19 to 28 in copper, TiN and AuAl₂, and in an earlier test by 38 in VN."}, "notes": ["The spectrum is that of independent particles, without local fields or spin–orbit coupling. The free electrons' damping isn't calculated, but taken as 0.1 eV. The transitions between bands are smeared by 0.1 eV, and their lifetimes, which would smooth peaks and dips, are left out.", "A reflectance is a flat surface's at normal incidence, and the colour is that of its mirror reflection in daylight. They and ε are means over polarisations. The film is free-standing and has that mean ε, and the sunlight is AM1.5G. The sphere is far smaller than the wavelength, and a value for a range is a mean over photon energy.", "r²SCAN puts the filled d bands of Cu too high, so any transitions from them begin too low, in a true metal by some tenths of an eV. These are the figures of the magnetic order that is given, and can change much with that order. The plasma energy and colour can be far off if the moments are false.", "The lowest plasmon is taken as the first energy at which ε₁ rises through zero with an ε₂ under 2, or under 5 if that zero is sharp. The strongest peak of energy loss can lie far higher. Over 8 eV ε₁ often grazes zero, so the plasmon can be many eV wide, and another zero could have counted. Its energy hasn't been tested against measurement."], "caution": "The crystal's structure or ground state is in some doubt; see the notes after the results.", "values": {"unscreened_plasma_energy_of_free_electrons_eV": 2.67, "least_unscreened_plasma_energy_over_polarisations_eV": 1.63, "polarisation_of_plasmon_and_onset": "across c", "lowest_plasmon_eV": 12.47, "interband_onset_eV": null, "reflectance_percent": {"450 nm": 49, "550 nm": 57, "633 nm": 53, "650 nm": 52}, "permittivity_at_633_nm": {"ε1": 10, "ε2": 25}, "interband_ε2": {"0.5 eV": 17, "0.75 eV": 8.5, "1 eV": 9.7, "1.25 eV": 8.9, "1.5 eV": 6.2, "2 eV": 24, "3 eV": 7.6, "5 eV": 5.3}, "colour_CIELAB": {"L*": 79, "a*": -6, "b*": 7, "C*": 9}, "sunlight_absorbed_by_an_opaque_piece_percent": 54, "daylight_through_a_10_nm_film_percent": 21, "width_of_hyperbolic_range_eV": 0.0, "absorption_of_a_small_sphere_in_water_um2_per_um3": {"400 to 700 nm": 20, "700 to 1350 nm": 5.3}, "mean_interband_ε2_from_800_to_2500_nm": 9.4}, "structure": {"cell": {"a": 4.312, "c": 30.235}, "sites": [["Sr", "3a", 0, 0, 0], ["Ca", "6c", 0, 0, 0.1242], ["Cu", "6c", 0, 0, 0.4058], ["Si", "6c", 0, 0, 0.2593]], "relaxed_in": "r²SCAN", "starting_structure": "a calculated one from the Alexandria database"}, "ground_state": {"method": "r²SCAN", "program": "dft", "energy_above_hull_meV_per_atom": 45, "magnetic_order": "ferromagnetic", "kind_of_order_is_decided_in_this_method": false}, "notes_on_the_results": {"notes": ["The free electrons' plasma energy is 2.67 eV (3.1 across c and 1.6 along c). The plasmon is given for light polarised across c, where the crystal conducts best. That polarisation's ε₁ first rises through zero at 0.92 eV, but with an ε₂ of 9.9 that is too damped to count as a plasmon. The lowest zero that is sharp, or has little loss, is the plasmon at 12.47 eV. By axis, the lowest plasmons are: none under 8 eV (a zero at 0.92 eV is too damped) across c and 5.03 eV (a zero at 0.39 eV is too damped) along c.", "Up to 8 eV, the mean ε₂ of the transitions between bands has a local peak of 24 at 2.0 eV. For light polarised across c, the ε₂ of the transitions between bands is already over 1 at 0.3 eV, the lowest energy that is looked at, so no onset is given. A clear window, in which it stays under 1 just above the plasmon, is looked for only where the plasmon lies under 5 eV.", "At 633 nm, depending on the polarisation, it reflects 52% across c and 55% along c, a contrast of 3 points.", "The absorption of a small sphere of it in water has no strong, clear peak between 0.5 and 5 eV, but rises to 82 μm² per μm³ by 5 eV. The sphere's plasmon needs ε₁ near −3.5 and a small ε₂.", "From 0.39 eV to 0.91 eV, ε₁ is negative for one polarisation and positive for another, and that is the widest of several such stretches. But to count as hyperbolic it has to be larger in size than ε₂ in both, and no such range is 0.05 eV wide. Within that stretch it comes nearest at 0.43 eV, where ε is −28 + 38i across c and 3.3 + 3.8i along c.", "The remaining notes are on the crystal's structure and ground state.", "The magnetic order is undecided, since no order with opposed spins was tried. DFT often gives a metal weak moments that the real one lacks, so this one's may not be real."]}, "run_times": {"this_property": ["r²SCAN single point with independent-particle optics (7 atoms, 675 k-points, 100 bands, k·p interpolation between the k-points, spin-polarised): 37 s on 16 vCPUs (AMD EPYC)."]}}